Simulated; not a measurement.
{"material": "amorphous Sb₁₆Te₆₄Se₂₀", "nominal_atomic_percent": {"Sb": 16.0, "Se": 20.0, "Te": 64.0}, "how_its_cells_were_made": "A learned potential (a NEP) cooled 6 melts of about 100 atoms (starting temperature 1200 K) at 0.7 K/ps, under 0.3 GPa, and another, PET-MAD, annealed them. VASP, in r²SCAN+rVV10 without spin, then relaxed each glass's atoms and volume at 0 K. The melts were cooled under a load, which was chosen to bring six trial glasses near their measured densities. So fast a quench leaves more disorder than a real glass has, and the composition may really crystallise or unmix.", "cell": "Number 3 of 6. One cell's values scatter about the glass's.", "atoms_in_the_cell": {"Sb": 16, "Se": 20, "Te": 64}, "structure": {"method": "A learned potential's quench, last relaxed in r²SCAN+rVV10 by our DFT code.", "cubic_cell_side_angstrom": 15.131, "positions_angstrom": {"Sb": [[1.61, 6.91, 11.36], [4.68, 9.74, 5.19], [9.36, 1.56, 10.81], [7.91, 13.15, 4.76], [0.58, 3.28, 12.18], [13.84, 8.03, 4.61], [12.86, 3.06, 9.06], [12.47, 3.29, 5.3], [1.26, 5.0, 3.64], [2.44, 6.79, 6.27], [4.27, 7.06, 0.73], [10.96, 11.08, 5.82], [1.32, 0.89, 3.9], [13.12, 6.03, 1.48], [4.68, 2.64, 2.91], [6.15, 0.69, 12.73]], "Se": [[0.13, 7.33, 2.27], [2.52, 2.95, 5.02], [11.88, 6.59, 3.68], [11.66, 8.6, 6.45], [14.24, 3.6, 3.19], [6.4, 1.2, 4.43], [8.67, 0.52, 13.15], [0.01, 14.48, 12.52], [11.78, 1.0, 4.14], [7.01, 9.71, 2.58], [7.18, 3.01, 10.51], [0.67, 4.69, 9.98], [3.52, 0.34, 2.6], [5.05, 6.52, 3.09], [8.31, 10.72, 5.58], [8.23, 2.66, 4.69], [14.26, 2.31, 6.86], [2.14, 9.08, 5.13], [14.98, 6.16, 6.18], [5.7, 13.52, 14.04]], "Te": [[14.12, 9.79, 7.91], [1.83, 14.23, 6.08], [5.68, 4.13, 6.93], [0.46, 10.86, 2.16], [2.27, 4.07, 0.98], [6.58, 14.42, 1.15], [12.22, 12.56, 2.14], [3.42, 4.3, 8.66], [1.4, 12.26, 12.97], [2.13, 9.14, 13.46], [11.02, 3.59, 11.89], [6.0, 9.39, 0.2], [9.55, 5.14, 7.96], [3.05, 15.07, 10.12], [2.72, 1.57, 7.92], [6.15, 5.28, 14.66], [0.17, 5.61, 13.87], [1.44, 10.61, 9.07], [14.85, 14.23, 9.97], [3.14, 10.32, 1.37], [4.7, 8.9, 12.44], [9.21, 6.09, 11.35], [2.64, 13.7, 15.03], [13.12, 2.28, 0.17], [9.91, 4.89, 0.47], [12.16, 8.65, 0.16], [5.82, 14.38, 10.14], [8.98, 8.16, 7.85], [12.26, 5.74, 8.09], [10.82, 12.99, 12.65], [8.65, 12.69, 8.83], [9.59, 13.4, 1.33], [5.07, 11.44, 11.27], [14.17, 14.13, 6.46], [11.16, 11.48, 8.81], [0.71, 1.79, 0.29], [9.76, 14.2, 6.63], [4.6, 5.46, 12.14], [13.01, 6.55, 12.5], [14.3, 11.49, 5.65], [6.48, 2.08, 0.6], [9.85, 2.01, 2.82], [10.44, 8.96, 10.15], [3.36, 3.05, 12.63], [14.32, 8.39, 10.87], [12.64, 11.0, 12.0], [8.89, 8.03, 2.46], [7.74, 10.4, 11.05], [10.44, 2.37, 7.78], [7.53, 5.55, 2.26], [11.7, 9.95, 2.74], [12.16, 14.9, 9.9], [5.93, 6.92, 6.6], [9.18, 11.61, 14.42], [6.61, 1.62, 8.44], [14.12, 10.62, 14.4], [6.48, 8.29, 9.15], [9.3, 7.05, 13.95], [0.35, 13.6, 1.55], [5.46, 13.77, 6.24], [5.03, 11.36, 7.51], [2.76, 8.15, 8.91], [12.61, 1.24, 12.69], [4.27, 11.88, 3.42]]}}, "density": {"method": "The volume that VASP's r²SCAN+rVV10 gave after the learned potential's quench.", "known_error": "It was about 4% under the measured density in 32 chalcogenide glasses and films.", "g_per_cm3": 5.61}, "thermal_conductivity": {"method": "Calculated by the harmonic theory of Allen and Feldman, in r²SCAN+rVV10 without spin, by our plane-wave PAW DFT code. That relaxed the cell's atoms again at its volume, to 0.003 eV/Å, and found its force constants by perturbation theory, at 300 eV and Γ. They were interpolated to 4×4×4 wavevectors. The long-ranged forces of the Born charges are left out in this cell, where the filled and empty levels at that k-point, which may be a defect's, lie within 0.5 eV, and the levels there are smeared by 0.05 eV. A mode's diffusivity sums its couplings to the others by the heat flux, and we gave that sum's delta function a Gaussian's standard deviation of 0.27 meV, which is four spacings of the lower half of the modes. The modes have Bose–Einstein statistics, and the structure is frozen at every temperature. Anharmonicity, the long free paths of sound waves, any electrons' heat and a film's interfaces are left out.", "known_error": "It usually reads low, and it failed its check on changes. For about 35 chalcogenide glasses and films at room temperature, it gave a median of about 0.75 of the measured value, and 0.6 to 1.15 for eight in ten. Most bulk selenides read about 0.7, as did Ge₂Sb₂Te₅, the best-measured film, while one laboratory's films and two Te-rich glasses mostly read high. It followed the changes among bulk Ge–Ga–Se glasses, but among like tellurides it did worse than assuming none. Other temperatures are unchecked, and many such glasses soften or crystallise below 600 K.", "cautions": ["Some of these results are doubtful; see the notes after them."], "at_300_k_w_per_m_k": 0.142, "along_x_y_and_z_at_300_k_w_per_m_k": [0.15, 0.144, 0.131], "by_temperature_w_per_m_k": {"100 K": 0.134, "150 K": 0.139, "200 K": 0.141, "250 K": 0.141, "300 K": 0.142, "400 K": 0.142, "500 K": 0.143, "600 K": 0.143}, "notes_on_the_results": {"cautions": ["In this cell, some interpolated modes away from Γ are imaginary, and are left out."]}}, "run_times": ["r²SCAN+rVV10 relaxation, perturbation theory and Allen–Feldman sums in our DFT code (100 atoms): 3,267 s on 16 vCPUs (AMD EPYC)."]}